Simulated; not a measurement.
{"step": "HCl* + O* → OH* + Cl*", "face": "Al₃Ta(110)", "about": "Part of a network of reactions for the thermal atomic layer deposition of Al3Ta on itself. The slab was cut from the crystal at rev-vdW-DF2's lattice (a = 3.846, c = 8.550 Å), and is 8.1 Å thick, with its lowest 57% of atoms held and Al outermost. In rev-vdW-DF2 it had the lowest surface energy of 23 endings of 9 low-index faces that aren't polar, each in its smallest cell, at chemical potentials midway between those of the film's equilibria with its two neighbouring solids. In rev-vdW-DF2's tests of this slab with Cl, CO and an adatom, a finer k-mesh than the energies' moved an energy of adsorption by up to 0.01 eV (0.7%), a wider cell (where the site was the same) by 0.01 eV (0.6%), and more held layers by 0.04 eV (2.3%), where the percentages are of those energies' mean size.", "method": "Plane-wave PAW DFT in our DFT code. rev-vdW-DF2 made the structures and vibrations, from starts that learned potentials proposed, and r²SCAN+rVV10, optB88-vdW and RPBE are single points on those structures. optB88-vdW is close kin to rev-vdW-DF2, so their agreement shows little, and RPBE has no dispersion, so it binds large fragments too weakly. A star marks what is adsorbed. Each fragment is alone in its cell on a clean face, where a film that grows is crowded and rough. Energies are electronic, with no zero-point energy unless they say so. The slab is Al66Ta18, with its lowest 48 atoms held, in a cell of 1.40 nm² by 25 Å, with a dipole correction. Its k-mesh is 2×2 shifted for structures and 3×3 for energies, which are extrapolated from a Gaussian smearing of 0.2 eV. Each energy had a search for lower electronic states. rev-vdW-DF2's also tested for a magnet, and the other methods have spin only where it found one. Wavenumbers are with the slab held still, so by the reduced mass the stretch of a bond to one of its atoms is too low, by up to about half where that atom is much the lighter. Reactants and products are each at their lowest found, and apart, from runs that aren't among those timed here. Atoms count as bonded within 1.22 times the sum of their covalent radii plus 0.1 Å, and hollows of different stacking aren't told apart.", "search": "The learned potential PET-MAD began 18 scans and 40 guesses with the bonds half made, and refined the lowest, which it also tried at 24 other places. Another learned potential climbed from 32 copies of the lowest tops. DFT tried 2 of the lowest paths, and a lower one may exist. Moves between sites and conformers are taken to be faster than the step. One calculator jumped between all these structures, which is the likely cause of any warning on its trajectory's energy.", "known_errors": ["Against 15 barriers of small molecules on Ru, Rh, Ir and NiAl, derived from measurements (three are those of functionals that match molecular beams, one of them RPBE), the mean absolute error was 0.41 eV (46% of the mean size) in rev-vdW-DF2, 0.50 (55%) in r²SCAN+rVV10, 0.35 (39%) in optB88-vdW and 0.16 (18%) in RPBE. On average rev-vdW-DF2 put the 7 from the gas 0.56 eV (77%) too low, the 5 splittings on the surface 0.29 eV (31%) too low and the 3 recombinations 0.28 eV (22%) too high. In rev-vdW-DF2, 29 differences between them of over 0.2 eV (0.87 on average) were 58% off, and 86% had the right sign. So rev-vdW-DF2 missed our pass mark (0.2 eV and 25%, with differences under 50% off and 85% right in sign). RPBE met it. Trends between faces are barely tested. No measured case had a halogen, a precursor or a large ligand, or was on Mo or a silicide.", "A random 162 steps were searched again on PET-MAD alone, about three times as hard and from another seed. In rev-vdW-DF2 its top was over 0.1 eV lower (about 14% of a typical barrier) in 24, and that much higher in 11. Only 10 of the lower ones were converged saddles that lead to the products, and those were at most 0.5 eV lower.", "As a test of the program alone, VASP made r²SCAN+rVV10 single points on the same structures for 1099 steps of smaller fragments without spin. Its barriers differed from our DFT code's by a mean 0.004 eV (0.6% of their mean size), and by at most 0.03."], "outcome": "On the lowest proposed path DFT found no saddle, and its start relaxed straight to the products. The top is no stationary point: DFT relaxed it with its reacting coordinates held where PET-MAD's path was highest, and with springs on any other bond within the adsorbate that was about to part.", "top_above_the_reactants_eV": {"rev-vdW-DF2": -0.2, "r²SCAN+rVV10": -0.2, "optB88-vdW": -0.19, "RPBE": -0.08, "range": "0.12 eV, 72% of their mean size (0.01 eV without RPBE)"}, "reaction_energy_eV": {"rev-vdW-DF2": -1.24, "r²SCAN+rVV10": -1.32, "optB88-vdW": -1.21, "RPBE": -1.3, "range": "0.11 eV, 9% of their mean size (0.11 eV without RPBE)", "signs": "agree"}, "rates": {"about": "By transition-state theory, at kT/h over the highest in free energy of the top and the two sides, with no tunnelling, diffusion or count of equivalent paths. Where two fragments meet, a constant is per site, and is to be multiplied by both coverages. The adsorbate's atoms vibrate harmonically on a rigid slab, with imaginary modes and those under 50 cm⁻¹ raised to that, which understates the entropy of what is loosely bound.", "°C": [200, 300, 400], "forward": {"rev-vdW-DF2_zero_point_change_to_the_top_eV": 0.02, "rev-vdW-DF2_prefactor_over_the_top_at_300_°C_per_s": "2.8e+11", "log10_rate_constant_per_s": {"rev-vdW-DF2": [13.0, 13.1, 12.8], "r²SCAN+rVV10": [13.0, 13.0, 12.8], "optB88-vdW": [13.0, 12.9, 12.7], "RPBE": [12.2, 12.0, 11.9], "range": [0.8, 1.1, 0.9], "range_without_RPBE": [0.0, 0.2, 0.1]}}, "backward": {"rev-vdW-DF2_zero_point_change_to_the_top_eV": -0.1, "rev-vdW-DF2_prefactor_over_the_top_at_300_°C_per_s": "2.9e+12", "log10_rate_constant_per_s": {"rev-vdW-DF2": [1.9, 4.1, 5.4], "r²SCAN+rVV10": [1.1, 3.4, 4.7], "optB88-vdW": [2.3, 4.3, 5.5], "RPBE": [0.5, 2.6, 4.0], "range": [1.8, 1.7, 1.5], "range_without_RPBE": [1.2, 0.9, 0.8]}}}, "in_rev-vdW-DF2": {"apart": {"HCl*": "no bond to the slab", "O*": "O to 2 Al and 1 Ta", "Cl*": "Cl to 2 Al", "OH*": "O to 2 Al"}, "along_the_path": {"top": {"eV_against_the_top_on_the_structures_mesh": 0.0, "parting_Cl1–H2_Å": 1.38, "forming_H2–O3_Å": 1.54, "bonded": "O to 2 Al and 1 Ta"}, "after": {"eV_against_the_top_on_the_structures_mesh": -0.82, "parting_Cl1–H2_Å": 3.65, "forming_H2–O3_Å": 0.98, "bonded": "Cl to 1 Al; O to 2 Al"}}, "at_the_top": {"bonds_to_the_slab_Å": {"O3–Al(s)": [1.82, 1.83], "O3–Ta(s)": [2.42]}, "own_bonds_Å": {"Cl1–H2": 1.38}, "bader_charge_e": -1.69, "bader_charges_e": {"Cl1": -0.51, "H2": 0.42, "O3": -1.6}, "work_function_eV": {"clean": 4.01, "with_it": 4.24}, "d_band_centre_of_the_bonded_atoms_when_clean_eV": 0.47, "largest_move_of_a_slab_atom_Å": 0.14, "wavenumbers_cm-1": "34 40 114 227 411 509 777 804 1735", "structure_Å": "Cl1 0.00 0.00 2.63; H2 0.55 0.96 1.81; O3 0.97 1.98 0.74; Ta(s) 1.00 0.62 -1.26; Al(s) -0.49 2.79 0.01; Al(s) 2.46 2.76 0.03"}}, "notes": ["In rev-vdW-DF2, r²SCAN+rVV10, optB88-vdW, RPBE the top lies below the reactants or the products, so the barrier is only the rise to the higher of those."], "run_times": ["a search for a fragment's poses with the learned potential PET-MAD (86 atoms): 95 s on 16 vCPUs (AMD EPYC).", "a search for a step's saddles with the learned potential PET-MAD (87 atoms): 1,214 s on 16 vCPUs (AMD EPYC).", "rev-vdW-DF2 search for a saddle and its ends in our DFT code, with the learned potential PET-MAD choosing the steps (87 atoms): 747 s on 16 vCPUs (AMD EPYC).", "rev-vdW-DF2 relaxation of a slab in our DFT code (84 atoms): 35 s on 16 vCPUs (AMD EPYC).", "rev-vdW-DF2 single point on a slab in our DFT code, with a search for lower electronic states, 3 runs (84 to 87 atoms): 18 to 240 s each on 16 vCPUs (AMD EPYC).", "r²SCAN+rVV10 single point on a slab in our DFT code, with a search for lower electronic states, 2 runs (84 to 87 atoms): 126 to 151 s each on 16 vCPUs (AMD EPYC).", "optB88-vdW single point on a slab in our DFT code, with a search for lower electronic states, 2 runs (84 to 87 atoms): 29 to 55 s each on 16 vCPUs (AMD EPYC).", "RPBE single point on a slab in our DFT code, with a search for lower electronic states, 2 runs (84 to 87 atoms): 28 to 138 s each on 16 vCPUs (AMD EPYC, Intel Xeon).", "searches for saddles and their ends with a learned potential, and not DFT (87 atoms): 7 s on one shared H100.", "rev-vdW-DF2 force constants of an adsorbate by finite differences in our DFT code (87 atoms): 242 s on 16 vCPUs (AMD EPYC)."]}